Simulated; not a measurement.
{"formula": "Y7Fe2Te2", "space_group": "Imm2", "property": "relaxed structure and formation energy", "method": {"name": "r²SCAN", "program": "dft", "known_error": "On magnetic metals in our tests, it missed measured formation enthalpies by 0.08 eV per atom and volumes by 2% on average. Its competing phases and elements may have used any of our builds. Put on one zero, their energies agreed within 0.13 meV per atom in nine of ten, but about one magnetic run in fifty ended in another state."}, "notes": ["A learned potential took the relaxation's first steps, and DFT finished it. No distortion of lower symmetry was looked for, except any that an order of spins or orbitals brings, so the crystal may be unstable against one.", "The values with spin–orbit coupling rest on a further run, with no atom moved and the spins started along c. All the others leave it out.", "The hull is built from a list of measured and predicted phases of these elements, in the same method. Most of those were relaxed by a learned potential and then loosely by DFT, which in a few left the potential's cell as it was.", "In our tests the cohesive energies of 22 transition metals missed by 0.4 eV per atom on average, and a compound carries its elements' errors in proportion.", "The states at the Fermi level are averaged over about 0.1 eV.", "A label such as Y1 counts that element's sites, in the structure's order.", "Our list of phases has no other structure of this formula, so none was compared.", "r²SCAN can give a metal moments that are too large, or that the real one lacks, and can choose the wrong order."], "caution": "Some of these results are doubtful; see the notes after them.", "values": {"formation_energy_eV_per_atom": -0.531, "energy_above_hull_meV_per_atom": 54, "cohesive_energy_eV_per_atom": 4.41, "band_gap_eV": 0.0, "states_at_fermi_level_per_eV_per_atom": 0.34, "unenhanced_sommerfeld_coefficient_mJ_per_K2_per_mol_of_atoms": 0.79, "density_g_per_cm3": 5.47, "volume_Å3_per_atom": 27.29, "magnetic_order": "antiferromagnetic", "kind_of_order_is_decided_in_this_method": false, "net_moment_μB_per_formula_unit": 0.0, "formation_energy_with_spin_orbit_eV_per_atom": -0.528, "band_gap_with_spin_orbit_eV": 0.0, "states_at_fermi_level_with_spin_orbit_per_eV_per_atom": 0.34, "dimensions_of_bonding": 3, "is_polar": true, "nearest_neighbours_Å": {"Y–Fe": 2.84, "Y–Te": 3.16}, "neighbours": {"Y1": "3 Te (2 at 3.16 and 1 at 3.23 Å), 10 Y (4 at 3.75, 4 at 3.84 and 2 at 4.01 Å) and 2 Fe at 3.79 Å", "Y2": "2 Fe at 2.90 Å, 3 Te (1 at 3.16 and 2 at 3.22 Å) and 3 Y (2 at 3.49 and 1 at 3.50 Å)", "Y3": "3 Fe (2 at 2.84 and 1 at 3.13 Å), 1 Te at 3.22 Å and 8 Y at 3.49 to 3.75 Å", "Y4": "3 Fe (2 at 2.95 and 1 at 3.64 Å), 2 Te at 3.18 Å and 8 Y at 3.54 to 3.85 Å", "Fe": "9 Y (7 at 2.84 to 3.13 and 2 at 3.64 to 3.79 Å)", "Te1": "7 Y (2 at 3.16, 4 at 3.18 and 1 at 3.23 Å)", "Te2": "8 Y (2 at 3.16 and 6 at 3.22 Å)"}, "lowest_mixture_of_other_formulas": [{"formula": "Y8Te3", "space_group": "C2/m", "share_of_atoms": 0.615, "formation_energy_eV_per_atom": -0.863, "structure_is_from": "the Materials Project"}, {"formula": "Y6Fe13Te", "space_group": "I4/mcm", "share_of_atoms": 0.28, "formation_energy_eV_per_atom": -0.195, "structure_is_by_analogy": true}, {"formula": "Y", "share_of_atoms": 0.105}], "energy_above_that_mixture_meV_per_atom": 54}, "structure": {"cell": {"a": 4.012, "b": 15.768, "c": 9.49}, "sites": [["Y", "2a", 0, 0, 0], ["Y", "4d", 0, 0.1315, 0.4084], ["Y", "4d", 0, 0.3129, 0.6214], ["Y", "4d", 0, 0.3544, 0.2545], ["Fe", "4d", 0, 0.2359, 0.9252], ["Te", "2a", 0, 0, 0.6598], ["Te", "2b", 0, 0.5, 0.7571]], "relaxed_in": "r²SCAN", "before_relaxation": {"source": "a calculated one from the Alexandria database", "space_group": "Imm2", "cell": {"a": 3.931, "b": 15.748, "c": 9.464}, "sites": [["Y", "2a", 0, 0, 0], ["Y", "4d", 0, 0.1331, 0.4173], ["Y", "4d", 0, 0.3145, 0.6248], ["Y", "4d", 0, 0.3513, 0.2639], ["Fe", "4d", 0, 0.2367, 0.9319], ["Te", "2a", 0, 0, 0.6655], ["Te", "2b", 0, 0.5, 0.7634]]}}, "notes_on_the_results": {"notes": ["Through its 1 to 3 Te, each Y shares a face with 0 to 1 Y, edges with 0 to 2 Y, and corners with 7 to 16 Y (Y–Te–Y 66 to 147°). That count leaves out Fe.", "The formation energy is relative to hcp Y (ferromagnetic in r²SCAN, unlike the real metal; the moments lower that metal by about 40 meV per Y atom), ferromagnetic bcc Fe and trigonal Te.", "The magnetic order is undecided, since the lowest states are too close to rank with confidence.", "Against the structure on which the magnetic orders were first compared, the lowest one's relaxation strains the crystal by up to 1.7% and shifts atoms by up to 0.05 Å."]}, "run_times": {"relaxation_and_ground_state": ["The learned potential PET-OMat, first guess at the structure, which DFT may not use (11 atoms): 8 s on 4 vCPUs (AMD EPYC).", "r²SCAN single point, 4 runs (11 atoms): from 23 s (135 k-points, light settings) to 56 s (135 k-points, spin-polarised, light settings) on 4 vCPUs (AMD EPYC), summing to 2.7 min.", "r²SCAN single point, 12 runs (spin-polarised): from 19 s (11 atoms, 160 k-points, light settings) to 4.8 min (22 atoms, 80 k-points, light settings) on 16 vCPUs (AMD EPYC), summing to 16 min.", "r²SCAN relaxation, 3 runs (spin-polarised): from 48 s (11 atoms, 144 k-points, 7 steps) to 2.3 min (11 atoms, 144 k-points, 8 steps) on 16 vCPUs (AMD EPYC), summing to 3.9 min.", "r²SCAN single point with band energies (22 atoms, 160 k-points, bands at 102 k-points, spin-polarised): 4.0 min on 16 vCPUs (AMD EPYC).", "r²SCAN single point with density of states (22 atoms, 32 k-points, 256-point k-mesh for the density of states, spin-polarised): 3.8 min on 16 vCPUs (AMD EPYC).", "r²SCAN+SOC single point with density of states (22 atoms, 32 k-points, 256-point k-mesh for the density of states): 4.2 min on 16 vCPUs (AMD EPYC).", "Together these used 8.8 vCPU-hours."]}}